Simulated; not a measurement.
{"formula": "Cr5Fe3", "space_group": "Cmmm", "property": "magnetocrystalline anisotropy and orbital moments", "method": {"name": "r²SCAN with spin–orbit coupling, in the projected form, by second variation, summed by tetrahedra", "program": "dft", "known_error": "On 20 ferromagnetic metals in our tests, given their measured structures and orders, it had the measured easy direction for 16 and the anisotropy constant within a factor of two for 10, but another order can reverse its sign. r²SCAN has no unique form for spins that can tilt. On 60 random magnets with small cells, in the DFT code but with smearing, older PAW data and coarser k-meshes, the spin–orbit part in its multicollinear form, which we trust less, differed from the projected form's by a median of 21%, and had the other sign for 6. In the projected form, second variation came within 10% of self-consistent runs for 56 of the 58 of those that had both."}, "notes": ["The anisotropy is for 0 K, and includes the dipolar energy. We haven't tested the orbital moments against measurements.", "The remaining notes are on the crystal's structure and ground state.", "r²SCAN puts the magnetic metals Cr, Fe and Co too low in energy beside many of their compounds, so one that has been made can seem unstable, most of all where that element is among its competing phases.", "r²SCAN can give a metal moments that are too large, or that the real one lacks, and can choose the wrong order."], "structure": {"cell": {"a": 2.945, "b": 4.195, "c": 16.329}, "sites": [["Cr", "2a", 0, 0, 0], ["Cr", "4k", 0, 0, 0.2562], ["Cr", "4l", 0, 0.5, 0.128], ["Fe", "2d", 0, 0, 0.5], ["Fe", "4l", 0, 0.5, 0.38]], "relaxed_in": "r²SCAN", "starting_structure": "a calculated one from the Alexandria database"}, "values": {"anisotropy_constant_MJ_per_m3": 0.41, "anisotropy_energy_meV_per_magnetic_atom": 0.032, "easy_axis": "b", "hard_axis": "c", "direction_is_clear_of_the_k_point_error": true, "orbital_moments_μB": {"spins along b": {"Cr1": -0.011, "Cr2": -0.013, "Cr3": -0.009, "Fe1": 0.052, "Fe2": 0.049}, "spins along a": {"Cr1": -0.011, "Cr2": -0.011, "Cr3": -0.01, "Fe1": 0.043, "Fe2": 0.051}}}, "ground_state": {"method": "r²SCAN", "program": "dft", "energy_above_hull_meV_per_atom": 170, "magnetic_order": "antiferromagnetic", "kind_of_order_is_decided_in_this_method": false}, "notes_on_the_results": {"notes": ["In the calculated order, spins are parallel out to 2.45 Å, and opposed in all of the Cr2–Fe2 pairs at 2.50 Å and in all of the Cr1–Cr3 pairs at 2.56 Å. An element's sites are numbered as they come in the structure. The real crystal's pattern can be another.", "Spin–orbit coupling is added to the collinear state by second variation. In r²SCAN the spin moments within atomic spheres are Cr1 ±2.48, Cr2 ±2.44, Cr3 ±2.48, Fe1 ±2.82, Fe2 ±2.65 μB. The magnetic atoms are taken to be those of Cr1, Cr2, Cr3, Fe1 and Fe2.", "The easiest direction is b. Spins along a cost 0.0321 meV per magnetic atom more, and along c, the hardest, 0.0666. The barrier between the first two is K = 0.41 MJ/m³, to within about 0.01 from the k-points and how they are summed.", "In meV per magnetic atom, the energy along a less that along b is made of +0.068 from spin–orbit coupling in second variation with smearing, +0.000 from removing the smearing and −0.036 from the dipolar fields between the atoms (without a sample's shape). Half the change in each element's spin–orbit energy is Cr +0.007, Fe +0.061. That splits what two elements cause together equally between them, and would add up to the first part if second order were exact.", "Orbital moments are means over a site's atoms, projected on orthogonalised (Löwdin) atomic orbitals, in second variation, and positive where parallel to the atom's spin.", "The dipolar part is summed over the spin density of the run without spin–orbit coupling. It leaves out each atom's field on itself, taking an atom to be all the points that lie nearest to it. With touching spheres as the atoms, it would be −0.034 meV per magnetic atom, in place of −0.036.", "In its projected form, r²SCAN sees the spin density only along the direction that is being tested, so a tilt of the spins away from that direction has no exchange field.", "The finest k-mesh has 1,600 points. The directions' energies are summed on it by tetrahedra, which have no smearing but converge more slowly with the k-mesh. The density, the spin and orbital moments and the elements' shares have a Gaussian smearing of 0.1 eV. The PAW data and the cutoff, of 561 eV, are the defaults of the DFT code."]}, "run_times": {"this_property": ["r²SCAN single point (16 atoms, 200 k-points, spin-polarised): 20 s on 8 vCPUs (Intel Xeon).", "NumPy and SciPy, dipolar sum over the spin density: 4 s on 8 vCPUs (Intel Xeon).", "r²SCAN single point with force-theorem magnetic anisotropy, continued from the converged state (16 atoms, 200 k-points, 1,600-point k-mesh for the non-self-consistent bands, spin-polarised): 5.3 min on 8 vCPUs (Intel Xeon).", "Together these used 46 vCPU-minutes."]}}